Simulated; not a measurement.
{"formula": "SrRuO3", "space_group": "P2_1/m", "property": "band gap and magnetic moments under pressure", "method": {"name": "r²SCAN, from cells of slightly less and more volume with the shape and atoms relaxed, at 0 K", "program": "dft", "known_error": "In our tests of r²SCAN on nine mostly stiff crystals without moments, the gap's dE/d ln V was on average 1.0 eV from the measured one and its dE/dP 7 meV per GPa, though a soft crystal's error per GPa can be many times that, and those tests say nothing of a magnet's slopes."}, "notes": ["The remaining notes are on the crystal's structure and ground state.", "r²SCAN can choose the wrong magnetic order, or give one to a crystal that really has none."], "caution": "Some of these results are doubtful; see the notes after them.", "values": {"gap_slope_with_pressure_meV_per_GPa": -10.4, "gap_slope_with_log_volume_eV": 1.36, "least_direct_gap_slope_with_log_volume_eV": 0.64, "log_moment_slope_with_log_volume": 0.13, "hydrostatic_bulk_modulus_GPa": 131}, "measured": ["Measured on SrRuO3 (orthorhombic perovskite, Pnma): bulk modulus 192 GPa (powder, 300 K, high-pressure XRD equation of state)."], "structure": {"cell": {"a": 6.19, "b": 3.241, "c": 6.656, "beta": 101.65}, "sites": [["Sr", "2e", 0.1771, 0.25, 0.2772], ["Ru", "2e", 0.6689, 0.25, 0.1635], ["O", "2e", 0.1388, 0.25, 0.8735], ["O", "2e", 0.5487, 0.25, 0.8483], ["O", "2e", 0.7573, 0.25, 0.4417]], "relaxed_in": "r²SCAN", "starting_structure": "a calculated one from the Alexandria database"}, "ground_state": {"method": "r²SCAN", "program": "dft", "energy_above_hull_meV_per_atom": 67, "band_gap_eV": 1.05, "magnetic_order": "antiferromagnetic"}, "notes_on_the_results": {"notes": ["With 2% less and more volume (steps of 0.02 in ln V), and the shape and atoms relaxed, in the same magnetic order, the pressure changes by +2.73 and −2.50 GPa, which is a bulk modulus of 131 GPa. Each 1% of volume changes a by 0.51%, b by 0.21% and c by 0.34%, and the angles too.", "The r²SCAN gap changes by −28 meV when squeezed and by +26 meV when stretched, so dE/d ln V is 1.36 eV and dE/dP is −10.4 meV per GPa.", "The least direct gap changes by −13 meV when squeezed and by +12 meV when stretched, so its dE/d ln V is 0.64 eV and its dE/dP is −4.9 meV per GPa.", "The integral of the spin density's size, which is 0.41 μB per atom, changes by −0.27% when squeezed and by +0.26% when stretched, so d ln m/d ln V is 0.13.", "A slope of under 1 eV in the volume is within the method's error, so even its sign is unsure.", "The remaining notes are on the crystal's structure and ground state.", "The crystal lies 67 meV per atom above another structure of this formula, one from the Materials Project in space group Pnma.", "Without a U, the gap in r²SCAN of a compound with moments on an open d shell can be several times too narrow.", "The ground state leaves out spin–orbit coupling, which is strong on Ru, and can change or remove the moments, and with them the order and any gap."]}, "run_times": {"this_property": ["r²SCAN relaxation in a fixed cell, 9 runs (20 atoms, 144 k-points, spin-polarised): from 29 s (3 steps) to 71 s (5 steps) on 16 vCPUs (AMD EPYC), summing to 6.2 min.", "r²SCAN single point with band energies, 3 runs (20 atoms, 144 k-points, bands at 68 k-points, spin-polarised): 22 to 32 s each on 16 vCPUs (AMD EPYC), summing to 76 s.", "Together these used 2.0 vCPU-hours."]}}